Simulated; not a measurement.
{"formula": "Cu2GeO3", "space_group": "Cc", "property": "phonon spectrum", "method": {"name": "harmonic phonons by finite displacements in r²SCAN", "program": "The DFT code for the forces and phonopy 4.13 for the interpolation, with our own scripts for the force constants and sums", "known_error": "In our tests of r²SCAN on insulators without moments, the highest optical frequency at Γ, without any longitudinal shift, was typically 1.3% from the measured one (91 crystals) and the entropy at 298 K 1.2% (62), with nine in ten within about 6 and 4%, but one soft polar mode was 30% too low."}, "notes": ["The force constants are from frozen waves at 6 distinct wavevectors, on a superlattice that is at least 10 Å across.", "The LO–TO splitting is from Born charges and ε∞ found by perturbation theory with r²SCAN.", "The optical frequencies at Γ are without the shift of the longitudinal modes.", "The sums over the modes are given whether or not the crystal survives to each temperature, and leave out anharmonicity and thermal expansion.", "An instability between the calculated wavevectors could be missed, as could a weak one to a uniform strain.", "The Debye temperature is that of a Debye spectrum with the same mean frequency, and can lie far from the usual one, which rests on the sound waves.", "The dispersion's lines are in the reciprocal axes of the conventional cell, and run from Γ up to the wave that doubles the primitive cell. A point with * is interpolated, which is least sure for the lowest branches, and can make a real mode imaginary. At ζ = 0 the longitudinal modes have their shift for that direction.", "Wavevectors q are in the reciprocal axes of the conventional cell. After ≡ comes the shortest equivalent one.", "The remaining notes are on the crystal's structure and ground state.", "r²SCAN binds monovalent Cu in oxides too weakly against divalent Cu and the metal, by about 0.1 eV for each Cu atom in our test against measurement. So it makes Cu₂O unstable against CuO and Cu, though the real one is stable.", "r²SCAN puts Cu's and Ag's filled d levels too high, so such a compound's gap is typically 0.8 to 1.5 eV too narrow, and can close."], "caution": "The crystal's structure or ground state is in some doubt; see the notes after the results.", "values": {"has_imaginary_modes": false, "highest_frequency_cm-1": 789, "optical_frequencies_at_gamma_cm-1": [61, 66, 73, 73, 98, 100, 103, 105, 122, 136, 147, 160, 185, 187, 244, 256, 286, 302, 303, 310, 328, 408, 446, 507, 509, 529, 551, 698, 709, 725, 743, 764, 785], "highest_longitudinal_frequency_at_gamma_cm-1": 789, "frequencies_at_zone_boundary_cm-1": {"q = (1, 0, 1/2) ≡ (0, 1, 1/2)": [40, 40, 73, 73, 78, 78, 86, 86, 108, 108, 126, 126, 145, 145, 186, 186, 224, 224, 247, 247, 298, 298, 342, 342, 418, 418, 518, 518, 549, 549, 718, 718, 740, 740, 776, 776], "q = (1/2, 1/2, 0)": [41, 49, 54, 63, 72, 78, 90, 101, 101, 108, 112, 138, 141, 149, 157, 188, 204, 228, 258, 263, 303, 314, 329, 337, 422, 430, 501, 522, 544, 548, 701, 711, 737, 755, 771, 787], "q = (1/2, 1/2, 1/2)": [43, 58, 66, 69, 80, 81, 86, 88, 99, 104, 107, 123, 138, 144, 160, 187, 213, 226, 251, 274, 290, 313, 336, 347, 411, 418, 512, 522, 542, 547, 708, 716, 742, 748, 774, 781], "q = (1, 0, 0) ≡ (0, 1, 0)": [45, 50, 56, 57, 68, 77, 80, 103, 105, 107, 120, 127, 139, 144, 148, 175, 210, 244, 248, 272, 299, 315, 329, 337, 413, 439, 507, 528, 535, 550, 698, 712, 725, 766, 773, 789], "q = (0, 0, 1/2)": [53, 53, 66, 66, 74, 74, 96, 96, 108, 108, 117, 117, 145, 145, 185, 185, 226, 226, 240, 240, 294, 294, 345, 345, 418, 418, 523, 523, 547, 547, 717, 717, 739, 739, 779, 779]}, "dispersion_cm-1": {"(ζ, 0, 0)": {"ζ = 0": [0, 0, 0, 61, 67, 73, 73, 98, 102, 103, 105, 122, 147, 147, 162, 185, 188, 244, 257, 286, 302, 303, 328, 330, 409, 446, 507, 511, 545, 551, 700, 709, 740, 743, 774, 785], "ζ = 1/2*": [46, 48, 59, 61, 75, 78, 89, 90, 102, 107, 125, 128, 144, 146, 154, 193, 204, 229, 255, 263, 302, 315, 332, 334, 423, 429, 503, 519, 544, 549, 701, 711, 738, 753, 772, 787], "ζ = 1": [45, 50, 56, 57, 68, 77, 80, 103, 105, 107, 120, 127, 139, 144, 148, 175, 210, 244, 248, 272, 299, 315, 329, 337, 413, 439, 507, 528, 535, 550, 698, 712, 725, 766, 773, 789]}, "(0, ζ, 0)": {"ζ = 0": [0, 0, 0, 62, 66, 73, 78, 99, 100, 104, 105, 126, 136, 149, 160, 185, 187, 256, 260, 299, 302, 310, 310, 331, 408, 447, 509, 523, 529, 555, 697, 713, 725, 764, 774, 789], "ζ = 1/2*": [25, 40, 55, 61, 66, 70, 79, 101, 104, 106, 109, 120, 138, 145, 155, 181, 200, 245, 263, 279, 299, 314, 325, 333, 410, 443, 507, 525, 533, 552, 698, 713, 725, 765, 774, 789], "ζ = 1": [45, 50, 56, 57, 68, 77, 80, 103, 105, 107, 120, 127, 139, 144, 148, 175, 210, 244, 248, 272, 299, 315, 329, 337, 413, 439, 507, 528, 535, 550, 698, 712, 725, 766, 773, 789]}, "(0, 0, ζ)": {"ζ = 0": [0, 0, 0, 61, 67, 73, 73, 98, 101, 103, 107, 122, 136, 147, 163, 185, 187, 244, 258, 286, 303, 310, 321, 328, 412, 446, 507, 512, 551, 552, 709, 724, 732, 743, 770, 785], "ζ = 1/4*": [35, 37, 62, 64, 66, 76, 95, 97, 99, 102, 117, 123, 136, 147, 157, 185, 203, 241, 246, 268, 299, 301, 337, 337, 412, 434, 516, 517, 549, 550, 711, 722, 734, 742, 773, 784], "ζ = 1/2": [53, 53, 66, 66, 74, 74, 96, 96, 108, 108, 117, 117, 145, 145, 185, 185, 226, 226, 240, 240, 294, 294, 345, 345, 418, 418, 523, 523, 547, 547, 717, 717, 739, 739, 779, 779]}}, "density_of_states": {"bin_width_cm-1": 40, "percent_of_modes": [1, 14, 15, 10, 5, 4, 6, 6, 6, 0, 5, 0, 3, 8, 0, 0, 0, 5, 5, 6]}, "mean_frequency_cm-1": 314, "mean_frequency_by_element_cm-1": {"Cu": 128, "Ge": 274, "O": 451}, "debye_temperature_of_the_mean_frequency_K": 602, "widest_gap_cm-1": 142, "branch_groups": [{"branches": 24, "range_cm-1": [0, 348], "kinetic_energy_percent": {"Cu": 47, "O": 33, "Ge": 20}}, {"branches": 2, "range_cm-1": [408, 447], "kinetic_energy_percent": {"O": 85}}, {"branches": 4, "range_cm-1": [501, 555], "kinetic_energy_percent": {"O": 81, "Cu": 11}}, {"branches": 6, "range_cm-1": [697, 789], "kinetic_energy_percent": {"O": 87, "Ge": 12}}], "zero_point_energy_meV_per_atom": 58.4, "vibrational_free_energy_meV_per_atom": {"50 K": 58, "100 K": 54, "200 K": 39, "298 K": 16, "600 K": -93, "1000 K": -292}, "vibrational_entropy_J_per_K_mol_atoms": {"50 K": 3.6, "100 K": 9.5, "200 K": 19.1, "298 K": 26.4, "600 K": 41.6, "1000 K": 53.8}, "isochoric_heat_capacity_J_per_K_mol_atoms": {"50 K": 6.1, "100 K": 11.1, "200 K": 16.7, "298 K": 19.8, "600 K": 23.3, "1000 K": 24.3}, "isochoric_specific_heat_at_298_K_J_per_g_K": 0.48, "mean_on_site_force_constant_N_per_m": {"Cu": 104, "Ge": 512, "O": 241}, "rms_displacement_along_one_axis_at_298_K_Å": {"Cu": 0.139, "Ge": 0.095, "O": 0.116}, "rms_displacement_along_one_axis_at_0_K_Å": {"Cu": 0.055, "Ge": 0.04, "O": 0.061}, "rms_displacement_by_axis_at_298_K_Å": {"Cu": {"a": 0.139, "b": 0.146, "c": 0.136}, "Ge": {"a": 0.099, "b": 0.101, "c": 0.085}, "O": {"a": 0.117, "b": 0.124, "c": 0.107}}}, "structure": {"cell": {"a": 5.486, "b": 10.647, "c": 5.364, "beta": 107.81}, "sites": [["Cu", "4a", 0, 0.1282, 0], ["Cu", "4a", 0.1721, 0.197, 0.6086], ["Ge", "4a", 0.556, 0.0827, 0.4561], ["O", "4a", 0.1832, 0.4618, 0.2957], ["O", "4a", 0.2072, 0.2769, 0.9268], ["O", "4a", 0.2228, 0.0807, 0.3657]], "relaxed_in": "r²SCAN", "starting_structure": "a calculated one from the Open Quantum Materials Database"}, "ground_state": {"method": "r²SCAN", "program": "dft", "energy_above_hull_meV_per_atom": 182, "magnetic_order": "none"}, "notes_on_the_results": {"notes": ["The zone's boundary is listed only where a wave doubles the cell. The softest mode there has 63% of its kinetic energy on Cu, 20% on Ge and 17% on O.", "The remaining notes are on the crystal's structure and ground state.", "The crystal's relaxation moved far from the starting structure.", "Another structure of this formula, one built by analogy in space group P2_12_12_1, lies 12 meV per atom below the crystal."]}, "run_times": {"this_property": ["r²SCAN single point, 163 runs: from 15 s (12 atoms, 384 k-points) to 2.6 min (24 atoms, 192 k-points) on 16 vCPUs, summing to 1.8 h.", "r²SCAN DFPT permittivity and Born charges with their ground state (12 atoms, 270 k-points, further k-points of its own for the field's response): 2.0 min on 16 vCPUs (AMD EPYC).", "phonopy, phonon spectrum and thermal properties from given force constants (12 atoms): 14 s on 4 vCPUs (Intel Xeon).", "phonopy, phonon density of states from given force constants (12 atoms): 7 s on 4 vCPUs (Intel Xeon).", "phonopy, phonon dispersion from given force constants (12 atoms): 1 s on 4 vCPUs (Intel Xeon).", "Together these used 29 vCPU-hours."]}}